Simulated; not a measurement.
{"formula": "CaMg2S3", "space_group": "P-3m1", "property": "phonon spectrum", "method": {"name": "harmonic phonons by finite displacements in r²SCAN", "program": "The DFT code for the forces and phonopy 4.13 for the interpolation, with our own scripts for the force constants and sums", "known_error": "In our tests of r²SCAN on insulators without moments, the highest optical frequency at Γ, without any longitudinal shift, was typically 1.3% from the measured one (91 crystals) and the entropy at 298 K 1.2% (62), with nine in ten within about 6 and 4%, but one soft polar mode was 30% too low."}, "notes": ["The force constants are from frozen waves at 8 distinct wavevectors, on a superlattice that is at least 15 Å across.", "The LO–TO splitting is from Born charges and ε∞ found by perturbation theory with r²SCAN.", "The optical frequencies at Γ are without the shift of the longitudinal modes.", "The sums over the modes are given whether or not the crystal survives to each temperature, and leave out anharmonicity and thermal expansion.", "An instability between the calculated wavevectors could be missed, as could a weak one to a uniform strain.", "The Debye temperature is that of a Debye spectrum with the same mean frequency, and can lie far from the usual one, which rests on the sound waves.", "The dispersion's lines are in the reciprocal axes of the conventional cell, and run from Γ up to the wave that doubles the primitive cell. A point with * is interpolated, which is least sure for the lowest branches, and can make a real mode imaginary. At ζ = 0 the longitudinal modes have their shift for that direction.", "The remaining notes are on the crystal's structure and ground state.", "The gap in r²SCAN is typically 20 to 30% too narrow, by our tests."], "structure": {"cell": {"a": 3.796, "c": 9.31}, "sites": [["Ca", "1a", 0, 0, 0], ["Mg", "2d", "1/3", "2/3", 0.3408], ["S", "1b", 0, 0, 0.5], ["S", "2d", "1/3", "2/3", 0.815]], "relaxed_in": "r²SCAN", "starting_structure": "a calculated one from the Open Quantum Materials Database"}, "values": {"has_imaginary_modes": false, "highest_frequency_cm-1": 387, "optical_frequencies_at_gamma_cm-1": [130, 130, 146, 146, 195, 195, 222, 226, 226, 239, 240, 240, 242, 351, 372], "highest_longitudinal_frequency_at_gamma_cm-1": 387, "frequencies_at_zone_boundary_cm-1": {"A": [71, 71, 80, 80, 124, 130, 180, 180, 180, 180, 224, 224, 241, 241, 295, 330, 381, 383], "M": [129, 129, 152, 166, 175, 185, 191, 200, 205, 229, 235, 250, 258, 263, 278, 294, 303, 315], "L": [133, 147, 149, 175, 180, 180, 184, 189, 204, 207, 241, 253, 257, 270, 276, 289, 293, 334]}, "dispersion_cm-1": {"(ζ, 0, 0)": {"ζ = 0": [0, 0, 0, 130, 130, 146, 146, 195, 205, 222, 226, 226, 239, 240, 242, 351, 372, 386], "ζ = 1/8*": [52, 55, 90, 133, 141, 153, 153, 193, 211, 223, 228, 235, 239, 242, 247, 334, 349, 381], "ζ = 1/4": [95, 106, 136, 150, 160, 169, 171, 189, 215, 231, 231, 239, 248, 248, 264, 296, 311, 365], "ζ = 3/8*": [123, 133, 140, 160, 168, 178, 192, 202, 215, 229, 231, 245, 255, 256, 276, 283, 296, 340], "ζ = 1/2": [129, 129, 152, 166, 175, 185, 191, 200, 205, 229, 235, 250, 258, 263, 278, 294, 303, 315]}, "(ζ, ζ, 0)": {"ζ = 0": [0, 0, 0, 130, 130, 146, 146, 195, 205, 222, 226, 226, 239, 240, 242, 351, 372, 386], "ζ = 1/6*": [115, 121, 145, 153, 163, 169, 185, 198, 208, 218, 240, 244, 252, 258, 266, 292, 294, 354], "ζ = 1/4": [139, 159, 162, 172, 177, 184, 195, 214, 215, 230, 234, 245, 258, 268, 271, 279, 289, 310], "ζ = 1/3*": [145, 172, 172, 174, 185, 185, 214, 216, 216, 236, 236, 250, 267, 267, 273, 280, 280, 283], "ζ = 1/2": [129, 129, 152, 166, 175, 185, 191, 200, 205, 229, 235, 250, 258, 263, 278, 294, 303, 315]}, "(0, 0, ζ)": {"ζ = 0": [0, 0, 0, 130, 130, 146, 146, 195, 195, 226, 226, 230, 239, 240, 240, 351, 372, 387], "ζ = 1/8*": [19, 19, 33, 122, 122, 153, 153, 194, 194, 210, 225, 225, 240, 240, 256, 348, 373, 386], "ζ = 1/4*": [39, 39, 65, 108, 108, 163, 163, 184, 191, 191, 225, 225, 240, 240, 274, 341, 376, 386], "ζ = 3/8*": [57, 57, 93, 93, 97, 157, 172, 172, 186, 186, 224, 224, 241, 241, 289, 334, 379, 384], "ζ = 1/2": [71, 71, 80, 80, 124, 130, 180, 180, 180, 180, 224, 224, 241, 241, 295, 330, 381, 383]}}, "density_of_states": {"bin_width_cm-1": 20, "percent_of_modes": [0, 0, 0, 1, 1, 3, 6, 7, 12, 10, 9, 11, 13, 9, 8, 3, 2, 2, 1, 0]}, "mean_frequency_cm-1": 217, "mean_frequency_by_element_cm-1": {"Ca": 201, "Mg": 210, "S": 226}, "debye_temperature_of_the_mean_frequency_K": 416, "widest_gap_cm-1": 0, "zero_point_energy_meV_per_atom": 40.3, "vibrational_free_energy_meV_per_atom": {"50 K": 40, "100 K": 38, "200 K": 26, "298 K": 3, "600 K": -107, "1000 K": -313}, "vibrational_entropy_J_per_K_mol_atoms": {"50 K": 1.0, "100 K": 6.1, "200 K": 17.6, "298 K": 26.2, "600 K": 42.8, "1000 K": 55.3}, "isochoric_heat_capacity_J_per_K_mol_atoms": {"50 K": 3.2, "100 K": 12.1, "200 K": 20.3, "298 K": 22.7, "600 K": 24.3, "1000 K": 24.7}, "isochoric_specific_heat_at_298_K_J_per_g_K": 0.735, "mean_on_site_force_constant_N_per_m": {"Ca": 107, "Mg": 68, "S": 104}, "rms_displacement_along_one_axis_at_298_K_Å": {"Ca": 0.085, "Mg": 0.099, "S": 0.083}, "rms_displacement_along_one_axis_at_0_K_Å": {"Ca": 0.049, "Mg": 0.06, "S": 0.051}, "rms_displacement_by_axis_at_298_K_Å": {"Ca": {"c": 0.089, "perpendicular to c": 0.083}, "Mg": {"c": 0.097, "perpendicular to c": 0.1}, "S": {"c": 0.082, "perpendicular to c": 0.083}}}, "ground_state": {"method": "r²SCAN", "program": "dft", "energy_above_hull_meV_per_atom": 28, "magnetic_order": "none"}, "notes_on_the_results": {"notes": ["The zone's boundary is listed only where a wave doubles the cell. The softest mode there has 46% of its kinetic energy on S, 41% on Ca and 12% on Mg, and moves the atoms mostly perpendicular to c. Ca moves furthest.", "The spectrum has no gap wider than 6 cm⁻¹."]}, "run_times": {"this_property": ["r²SCAN single point, 27 runs: from 8 s (6 atoms, 192 k-points) to 27 s (12 atoms, 96 k-points) on 4 vCPUs (AMD EPYC), summing to 9.0 min.", "r²SCAN single point, 23 runs (24 atoms, 48 k-points): 10 to 24 s each on 16 vCPUs, summing to 5.6 min.", "r²SCAN DFPT permittivity and Born charges with their ground state (6 atoms, 72 k-points, further k-points of its own for the field's response): 20 s on 4 vCPUs (AMD EPYC).", "phonopy, phonon spectrum and thermal properties from given force constants (6 atoms): 2 s on 4 vCPUs (AMD EPYC).", "phonopy, phonon density of states from given force constants (6 atoms): 2 s on 4 vCPUs (AMD EPYC).", "phonopy, phonon dispersion from given force constants (6 atoms): 2 s on 4 vCPUs (AMD EPYC).", "Together these used 2.1 vCPU-hours."]}}